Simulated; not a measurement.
{"formula": "La4Ge3S12", "space_group": "R3c", "property": "surface energy and band edges", "of": {"face": "(1 0 -1 0)", "terminations": ["Ge, with LaS at 0.45 Å beneath it as cut", "S, with Ge at 0.13 Å beneath it as cut"]}, "method": {"name": "r²SCAN on a slab, with HSE06 for the band edges that are marked so", "program": "dft", "known_error": "In our tests on ten faces, ionisation energies were on average 0.4 eV off in HSE06 and 0.8 in r²SCAN, and up to 1.1 and 1.7 too low (MgO), and seven faces' affinities 0.3 and 0.4 eV off on average, and up to 0.9 and 1.2; the surface energy is untested."}, "notes": ["The band edges are the crystal's own, and leave out the face's states in the gap, which either side may hold.", "The cut breaks 8.8 La–S (2.94 to 3.59 Å) and 3.8 Ge–S (2.20 to 2.25 Å) bonds per nm², for the two new faces together.", "The slab's two sides differ, so its energy and stress are their means, and any pair of numbers is in the order of the terminations.", "The slab is bare and stoichiometric. A learned potential (PET-OMat) chose its cut and starting positions, from which r²SCAN relaxed it, with its middle held. A reconstruction may have been missed.", "The remaining notes are on the crystal's structure and ground state.", "The gap in r²SCAN is typically 20 to 30% too narrow, by our tests."], "caution": "Some of these results are doubtful; see the notes after them.", "values": {"mean_surface_energy_J_per_m2": 0.6, "ionisation_energy_eV": [5.44, 6.23], "electron_affinity_eV": [3.1, 3.89], "ionisation_energy_hse06_eV": [5.78, 6.58], "electron_affinity_hse06_eV": [2.77, 3.57], "filled_surface_states_above_valence_top_eV": 0.88, "empty_surface_states_below_conduction_bottom_eV": 0.54, "mean_tensile_surface_stress_averaged_over_directions_N_per_m": 0.7, "outer_atoms_move_out_from_slab_middle_A": [{"Ge": -0.24}, {"S": 0.01}]}, "structure": {"cell": {"a": 19.599, "c": 8.142}, "sites": [["La", "6a", 0, 0, 0], ["La", "18b", 0.0032, 0.2311, 0.2056], ["Ge", "18b", 0.1462, 0.4667, 0.3222], ["S", "18b", 0.0633, 0.3946, 0.5182], ["S", "18b", 0.0857, 0.2011, 0.501], ["S", "18b", 0.1242, 0.0606, 0.7506], ["S", "18b", 0.1539, 0.3794, 0.1645]], "relaxed_in": "r²SCAN", "starting_structure": "a calculated one from the Materials Project", "slab": {"atoms": 114, "thickness_A": 17.0, "surface_cell": {"a": 8.14, "b": 19.6, "gamma": 90.0}}}, "ground_state": {"method": "r²SCAN", "program": "dft", "energy_above_hull_meV_per_atom": 0, "magnetic_order": "none"}, "notes_on_the_results": {"notes": ["Relaxing forms new S–S bonds of 2.09 Å.", "It moves Ge atoms by up to 1.5 Å, so the values are of a face that has rearranged, and may no longer end as it was cut.", "The face's states suggest that broken Ge–S bonds are left dangling, and a face that rebonds can have a far lower energy and other band edges.", "Another cut of this face, which the learned potential puts about as low or lower, wasn't calculated to the end or failed a check."]}, "run_times": {"this_property": ["The learned potential PET-OMat, first guess at the structure, which DFT may not use (38 atoms): 9 s on 4 vCPUs (AMD EPYC).", "The learned potential PET-OMat, screening and relaxations of candidate slabs, 6 runs: from 87 s (at most 128 atoms, 1 face) to 8.2 min (at most 128 atoms, 11 faces) on 16 vCPUs (AMD EPYC), summing to 22 min.", "r²SCAN relaxation in a fixed cell, 7 runs (cell with vacuum): from 40 s (76 atoms, 4 k-points, 5 steps) to 2.1 min (114 atoms, 4 k-points, 8 steps) on 16 vCPUs (AMD EPYC), summing to 9.5 min.", "r²SCAN single point, 30 runs: from 22 s (76 atoms, 4 k-points, cell with vacuum) to 8.1 min (114 atoms, 25 k-points, cell with vacuum) on 16 vCPUs (AMD EPYC), summing to 71 min.", "r²SCAN single point, 3 runs (38 atoms): from 44 s (16 k-points) to 58 s (18 k-points) on 4 vCPUs (AMD EPYC), summing to 2.6 min.", "r²SCAN single point (190 atoms, 15 k-points, cell with vacuum): 4.0 min on 32 vCPUs (AMD EPYC).", "r²SCAN single point with band energies, 4 runs: from 13 s (38 atoms, 3×3×3 k-mesh, bands at 1 k-point) to 5.1 min (114 atoms, 6 k-points, bands at 17 k-points, cell with vacuum) on 16 vCPUs (AMD EPYC), summing to 13 min.", "HSE06 single point with band energies (38 atoms, 3×3×3 k-mesh, bands at 2 k-points): 1.7 min on 32 vCPUs (AMD EPYC).", "HSE06 single point, 2 runs (76 atoms, cell with vacuum): 2.5 min (2 k-points) and 3.3 min (4 k-points) on 16 vCPUs (AMD EPYC).", "Together these used 36 vCPU-hours.", "These runs were for 10 cuts of its faces together."]}}